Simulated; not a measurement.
{"formula": "NiPSe3", "space_group": "C2/m", "property": "magnetic ground state among collinear orders", "method": {"name": "r²SCAN+rVV10", "program": "dft", "known_error": "On insulators without a U in our tests, it told rightly whether a magnet has a net moment or is an antiferromagnet in 124 of 135, missed measured ordered moments by 0.4 μB on average, and gave an order to 9 of 22 that really have none."}, "notes": ["The moments are spins alone, and a site's is that within a sphere whose radius is about 0.4 of its atom's shortest bond.", "A label such as Se2 counts that element's sites, in the structure's order.", "Without a U, the gap in r²SCAN+rVV10 of a compound with moments on an open d shell can be several times too narrow."], "caution": "Some of these results are doubtful; see the notes after them.", "structure": {"cell": {"a": 6.132, "b": 10.626, "c": 6.886, "beta": 106.75}, "sites": [["Ni", "4g", 0, 0.167, 0], ["P", "4i", 0.4456, 0, 0.8339], ["Se", "4i", 0.2284, 0, 0.2413], ["Se", "8j", 0.2465, 0.175, 0.7594]], "relaxed_in": "r²SCAN+rVV10", "starting_structure": "a calculated one from the Materials Project"}, "values": {"magnetic_order": "antiferromagnetic", "kind_of_order_is_decided_in_this_method": true, "net_moment_μB_per_formula_unit": 0.0, "site_moments_μB": {"Ni": [1.32, -1.32], "Se2": [0.07, -0.07]}, "list_of_orders": [{"order": "the ground state's order (spins opposed in 1/3 of the Ni–Ni pairs at 3.55 Å and none at 6.91 Å)", "energy_meV_per_magnetic_atom": -62}, {"order": "spins opposed in 1/3 of the Ni–Ni pairs at 3.55 Å and 1/4 at 6.91 Å", "energy_meV_per_magnetic_atom": -61}, {"order": "spins opposed in 1/3 of the Ni–Ni pairs at 3.55 Å and 3/4 at 6.91 Å", "energy_meV_per_magnetic_atom": -60}, {"order": "spins opposed in 1/3 of the Ni–Ni pairs at 3.55 Å and all at 6.91 Å", "energy_meV_per_magnetic_atom": -60}, {"order": "spins opposed in all of the Ni–Ni pairs at 3.55 Å and half at 6.91 Å", "energy_meV_per_magnetic_atom": -49}, {"order": "parallel spins", "energy_meV_per_magnetic_atom": 0}]}, "ground_state": {"method": "r²SCAN+rVV10", "program": "dft", "energy_above_hull_meV_per_atom": 0}, "notes_on_the_results": {"notes": ["By their coarse meshes of k-points, the list's energies can be several meV off.", "Spins are opposed in 1/3 of the Ni–Ni pairs at 3.54 Å. The spins form (010) layers 1.8 to 3.5 Å apart, two up and two down.", "This is the lowest state found from 13 collinear starts. The list's distances and energies, per Ni, are from rougher runs with fewer k-points, on the structure relaxed from parallel spins. With the two compared states relaxed and with the full k-points, this state lies 63 meV per Ni below parallel spins. The list leaves out further states, from −11.4 up."]}}